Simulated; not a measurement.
{"formula": "Ca2MgZn4In3", "space_group": "P-4m2", "property": "orbital make-up of the electronic states", "method": {"name": "r²SCAN, with Löwdin's projections of the states", "program": "our DFT code", "known_error": "In our tests on 61 crystals, our DFT code and VASP agreed within 0.05 eV on a centre and 1 point on a share nine times in ten, but another choice of orbitals often changes a share by 10 to 60% of itself, and typically moves a centre by 0.1 eV, or by 0.3 for an early metal's d and 0.7 for a metal's p."}, "notes": ["Our DFT code projects the states on free atoms' orbitals, made orthogonal by Löwdin's method, and our own script averages over energy, so counts and shares are approximate.", "A shell's centre is the mean energy of the middle 80% of its filled states, over all its element's atoms, and its marks are the means around their 10% and 90% points. Its count includes its share of the bonds, so a formally empty shell has one too.", "In our tests against measurement (in arXiv:1505.05245 and arXiv:2007.11150), r²SCAN put the d states of Zn and Cd 1.6 to 3.2 eV too high.", "Energies are from the Fermi level, and states are counted down to −17 eV. A shell may have gaps between its marks, so its centre is a mean and needn't be a level. Weight in a distant band can pull a mark far out, and the centre too.", "Densities of states are of both spins, and are converged to about 5%, except beside narrow peaks and in dips. Those at the Fermi level are averaged over about 0.1 eV, so beside a steep edge they take in its tail.", "The rest of the states lies in shells that aren't named, such as most elements' outer s, or in no orbital, as between the atoms. Most metals' empty p shells aren't projected on, so their neighbours' counts and shares take in part of that weight.", "The empty d shell of Ca is projected on for the shares, and not for the counts.", "The d shell of Ca is wide enough to take in part of the neighbours' states, so its weight at the Fermi level can be too high.", "These states are calculated without spin–orbit coupling, which would split In 5p."], "values": {"filled_shells": {"Zn 3d": {"electrons_per_atom": 10.0, "centre_eV": -7.46, "lower_mark_eV": -7.7, "upper_mark_eV": -7.3}, "In 5s": {"electrons_per_atom": 1.6, "centre_eV": -5.74, "lower_mark_eV": -8.2, "upper_mark_eV": -2.1}, "In 5p": {"electrons_per_atom": 3.4, "centre_eV": -2.28, "lower_mark_eV": -5.8, "upper_mark_eV": -0.4}}, "states_at_the_fermi_level_per_eV_per_atom": 0.4, "mean_states_per_eV_per_atom_in_ranges_from_the_fermi_level": {"−1.5 to 0 eV": 0.45, "−0.3 to 0 eV": 0.42, "0 to 0.3 eV": 0.38, "0 to 1.5 eV": 0.27}, "shares_at_the_fermi_level_percent": {"In 5p": 49, "Ca 3d": 22, "In 5s": 2, "Zn 3d": 1, "the rest": 26}, "states_at_the_fermi_level_per_eV_per_atom_of_its_element": {"Ca 3d": 0.45, "Zn 3d": 0.01, "In 5s": 0.029, "In 5p": 0.65}}, "structure": {"cell": {"a": 4.381, "c": 11.673}, "sites": [["Ca", "2g", 0, 0.5, 0.2541], ["Mg", "1a", 0, 0, 0], ["Zn", "1c", 0.5, 0.5, 0.5], ["Zn", "1d", 0, 0, 0.5], ["Zn", "2g", 0, 0.5, 0.8587], ["In", "1b", 0.5, 0.5, 0], ["In", "2g", 0, 0.5, 0.6359]], "relaxed_in": "r²SCAN", "starting_structure": "a calculated one from the Alexandria database"}, "ground_state": {"method": "r²SCAN", "program": "our DFT code", "energy_above_hull_meV_per_atom": 97, "magnetic_order": "none"}, "notes_on_the_results": {"notes": ["Within 1.5 eV of the Fermi level the density of states, per eV and atom and averaged over about 0.1 eV, is highest (0.53) at −0.45 eV. It stays above half of that from −2.68 to +0.62 eV, which reaches beyond those 1.5 eV. Within 1.5 eV of the Fermi level it is lowest (0.18) at +1.25 eV."]}, "run_times": {"this_property": ["Our DFT code, r²SCAN single point with density of states, 2 runs (10 atoms, 192 k-points, 1,350-point k-mesh for the density of states): 28 to 33 s each on 16 vCPUs (AMD EPYC).", "Of these, the runs added for the analysis of the shells (methods run: r²SCAN) used 8.8 vCPU-minutes.", "Of these, the runs added for the analysis of the Fermi level (methods run: r²SCAN) used 7.5 vCPU-minutes.", "A calculation may also rest on runs that weren't added for it."]}}